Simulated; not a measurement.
{"formula": "AlAsO3", "space_group": "R-3", "property": "band gap under pressure", "method": {"name": "r²SCAN+rVV10, from cells of slightly less and more volume with the shape and atoms relaxed, at 0 K", "program": "dft", "known_error": "In our tests of r²SCAN on nine mostly stiff crystals without moments, the gap's dE/d ln V was on average 1.0 eV from the measured one and its dE/dP 7 meV per GPa, though a soft crystal's error per GPa can be many times that."}, "notes": ["Its molecules, chains or layers are only weakly bound to one another, so the modulus, and any slope per GPa, is rough.", "The remaining notes are on the crystal's structure and ground state.", "The gap in r²SCAN+rVV10 is typically 20 to 30% too narrow, by our tests."], "caution": "Some of these results are doubtful; see the notes after them.", "values": {"gap_slope_with_pressure_meV_per_GPa": null, "gap_slope_with_log_volume_eV": null, "least_direct_gap_slope_with_log_volume_eV": 2.37, "hydrostatic_bulk_modulus_GPa": 28.7}, "structure": {"cell": {"a": 4.748, "c": 18.953}, "sites": [["Al", "6c", 0, 0, 0.1668], ["As", "6c", 0, 0, 0.4013], ["O", "18f", 0.0004, 0.3375, 0.5548]], "relaxed_in": "r²SCAN+rVV10", "starting_structure": "a calculated one from the Alexandria database"}, "ground_state": {"method": "r²SCAN+rVV10", "program": "dft", "energy_above_hull_meV_per_atom": 1, "band_gap_eV": 4.22, "magnetic_order": "none"}, "notes_on_the_results": {"notes": ["With 2% less and more volume (steps of 0.02 in ln V), and the shape and atoms relaxed, the pressure changes by +0.66 and −0.49 GPa, which is a bulk modulus of 28.7 GPa. Each 1% of volume changes a by 0.05% and c by 0.90%.", "The r²SCAN+rVV10 gap changes by −17 meV when squeezed and by +26 meV when stretched. Those make no single slope. The squeezed side alone gives a dE/d ln V of 0.86 eV and the stretched side 1.32, and neither counts as a result.", "The least direct gap changes by −47 meV when squeezed and by +48 meV when stretched, so its dE/d ln V is 2.37 eV and its dE/dP is −82.8 meV per GPa."]}, "run_times": {"this_property": ["r²SCAN+rVV10 relaxation in a fixed cell, 5 runs (10 atoms, 320 k-points): from 7 s to 14 s (both of those: 4 steps) on 16 vCPUs (AMD EPYC), summing to 47 s.", "r²SCAN+rVV10 single point with band energies, 3 runs (10 atoms, 81 k-points, bands at 53 k-points): 10 to 11 s each on 4 vCPUs (AMD EPYC), summing to 31 s.", "Together these used 15 vCPU-minutes."]}}